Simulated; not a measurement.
{"formula": "C4H8Cl2N8Zn", "space_group": "P-1", "property": "refractive index and optical absorption", "method": {"name": "r²SCAN+rVV10 by independent particles, moved to HSE06's gap, without excitons, local fields, phonons or spin–orbit coupling", "program": "dft", "known_error": "In our tests on three crystals of molecules or rare-gas atoms the refractive index was 6 to 9% too high, partly because their relaxed cells are denser than the measured ones."}, "notes": ["Local fields, which are strong in a molecule or a molecular ion, would lower the index most along its bonds, and can halve the birefringence.", "The onsets rest on HSE06's gap, which is too narrow in such crystals, and leave out excitons, which lower a real edge and so take back much of that error, or reverse it. In our two tests, that gap lay 0.3 and 0.4 eV above the measured edge of absorption.", "Coordinates of k are in the reciprocal axes of the conventional cell.", "The remaining notes are on the crystal's structure and ground state.", "In a crystal of molecules, the gap in r²SCAN+rVV10 was typically 35 to 45% narrower than by G₀W₀ in our tests."], "structure": {"cell": {"a": 5.052, "b": 8.684, "c": 12.185, "alpha": 88.68, "beta": 86.1, "gamma": 86.34}, "sites": [["Zn", "2i", 0.0278, 0.2578, 0.266], ["C", "2i", 0.198, 0.7715, 0.0469], ["C", "2i", 0.3095, 0.028, 0.7018], ["C", "2i", 0.3882, 0.8026, 0.3671], ["C", "2i", 0.4841, 0.1756, 0.0898], ["N", "2i", 0.0358, 0.1824, 0.9049], ["N", "2i", 0.1929, 0.9158, 0.7076], ["N", "2i", 0.264, 0.901, 0.4383], ["N", "2i", 0.2936, 0.1998, 0.1482], ["N", "2i", 0.306, 0.8664, 0.9699], ["N", "2i", 0.3132, 0.635, 0.0751], ["N", "2i", 0.317, 0.6581, 0.3652], ["N", "2i", 0.4155, 0.1572, 0.706], ["H", "2i", 0.1256, 0.8619, 0.4946], ["H", "2i", 0.1197, 0.2424, 0.8409], ["H", "2i", 0.1231, 0.0788, 0.9277], ["H", "2i", 0.1779, 0.6202, 0.4211], ["H", "2i", 0.2206, 0.5697, 0.1341], ["H", "2i", 0.2955, 0.0152, 0.4335], ["H", "2i", 0.4446, 0.5793, 0.3262], ["H", "2i", 0.4913, 0.3895, 0.9432], ["Cl", "2i", 0.2044, 0.2932, 0.4291], ["Cl", "2i", 0.1969, 0.5265, 0.7901]], "relaxed_in": "r²SCAN+rVV10", "starting_structure": "a calculated one from the Open Quantum Materials Database"}, "values": {"refractive_index_at_long_wavelengths": 1.71, "electronic_permittivity": 2.91, "refractive_index_at_589_nm": 1.74, "refractive_index_at_589_nm_by_polarisation": {"at 34° from c": 1.56, "at 25° from b": 1.75, "at 41° from a": 1.88}, "birefringence_at_long_wavelengths": 0.294, "birefringence_at_589_nm": 0.32, "abbe_number": 35, "onset_of_direct_absorption_at_1_per_μm_eV": 5.97, "onset_above_band_gap_eV": 0.13, "onset_of_direct_absorption_at_10_per_μm_eV": 6.03, "direct_absorption_at_589_nm_per_μm": 0, "efficiency_of_an_ideal_solar_cell_0.5_μm_thick_by_direct_absorption_percent": 0.0}, "ground_state": {"method": "r²SCAN+rVV10", "program": "dft", "energy_above_hull_meV_per_atom": 101, "magnetic_order": "none"}, "notes_on_the_results": {"notes": ["Every transition is moved up by 0.97 eV, which makes the least direct gap 5.96 eV, as in HSE06. The band gap in HSE06 is 5.84 eV, and without phonons nothing is absorbed between the two.", "The transition across r²SCAN+rVV10's least direct gap, at a point near k = (0.47, 0.5, 0.11), is weak: its Kane energy 2|p|²/m is 0.03 eV, as a mean over polarisations. That is summed over the 2 transitions within about 0.03 eV of the lowest. The first transition at that point whose mean Kane energy is 1 eV or more lies 0.10 eV higher. But absorption is strong just above that gap, so the transition across the least direct gap doesn't describe the edge.", "Some polarisation reaches 1 per μm at 5.96 eV, and at 6.05 eV all of them do, a spread of 0.09 eV. The first polarisation lies at 47° from c and the last at 45° from a, 85° apart.", "Up to 13 eV, the mean ε₂, smoothed by 0.1 eV, has peaks of 6.0 at 6.4 eV, 2.6 at 8.0 eV and 2.5 at 12.4 eV."]}, "run_times": {"this_property": ["HSE06 single point with band energies (46 atoms, 12 k-points, bands at 6 k-points): 31 s on 16 vCPUs (Intel Xeon).", "r²SCAN+rVV10 single point with independent-particle optics (46 atoms, 36 k-points, 18-point k-mesh for the optics, 212 bands, k·p interpolation between the k-points): 41 s on 16 vCPUs (Intel Xeon).", "r²SCAN+rVV10 single point with independent-particle optics (46 atoms, 36 k-points, 1 k-point for the optics, 80 empty bands): 41 s on 16 vCPUs (Intel Xeon).", "Together these used 30 vCPU-minutes."]}}